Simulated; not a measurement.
{"formula": "Cd2GeSe4", "space_group": "I-42m", "property": "relaxed structure and formation energy", "method": {"name": "r²SCAN+rVV10", "program": "dft"}, "notes": ["A learned potential took the relaxation's first steps, and DFT finished it. No distortion of lower symmetry was looked for, except any that an order of spins or orbitals brings, so the crystal may be unstable against one.", "The hull is built from a list of measured and predicted phases of these elements, in the same method. Most of those were relaxed by a learned potential and then loosely by DFT, which in a few left the potential's cell as it was.", "The formation energy is relative to hcp Cd, diamond Ge and trigonal Se.", "The gap in r²SCAN+rVV10 is typically 20 to 30% too narrow, by our tests."], "caution": "Some of these results are doubtful; see the notes after them.", "structure": {"cell": {"a": 6.107, "c": 10.481}, "sites": [["Cd", "4d", 0, 0.5, 0.25], ["Ge", "2a", 0, 0, 0], ["Se", "8i", 0.2427, 0.2427, 0.1044]], "relaxed_in": "r²SCAN+rVV10", "before_relaxation": {"source": "a calculated one, made by putting other elements into a structure from the Materials Project or the Crystallography Open Database and relaxing it with the learned potential PET-OMat", "space_group": "I-42m", "cell": {"a": 6.219, "c": 10.77}, "sites": [["Cd", "4d", 0, 0.5, 0.25], ["Ge", "2a", 0, 0, 0], ["Se", "8i", 0.2399, 0.2399, 0.1061]]}}, "values": {"formation_energy_eV_per_atom": -0.541, "energy_above_hull_meV_per_atom": 10, "cohesive_energy_eV_per_atom": 3.05, "band_gap_eV": 1.8, "gap_is_direct": false, "least_direct_gap_eV": 1.86, "density_g_per_cm3": 5.21, "volume_Å3_per_atom": 27.92, "magnetic_order": "none", "dimensions_of_bonding": 3, "is_polar": false, "nearest_neighbours_Å": {"Ge–Se": 2.36, "Cd–Se": 2.64}, "neighbours": {"Cd": "4 Se at 2.64 Å [CdSe₄ tetrahedron]", "Ge": "4 Se at 2.36 Å [GeSe₄ tetrahedron, angles 102 to 125°]", "Se": "1 Ge at 2.36 Å and 2 Cd at 2.64 Å"}, "lowest_mixture_of_other_formulas": [{"formula": "Cd4GeSe6", "space_group": "Cc", "share_of_atoms": 0.786, "formation_energy_eV_per_atom": -0.614, "structure_is_from": "the Materials Project"}, {"formula": "GeSe2", "space_group": "I-42d", "share_of_atoms": 0.214, "formation_energy_eV_per_atom": -0.301, "structure_is_from": "the Materials Project"}], "energy_above_that_mixture_meV_per_atom": 6}, "notes_on_the_results": {"notes": ["Through its 4 Se, Cd shares corners with 4 Cd (Cd–Se–Cd 109°) and 4 Ge. Through its 4 Se, Ge shares corners with 8 Cd.", "The crystal lies 10 meV per atom above another structure of this formula, one built by analogy with a form of Hg₂GeSe₄, in space group I-4. That structure has a formation energy of −0.551 eV per atom and 26.5 Å³ per atom, and is listed with 7 atoms in its primitive cell. On its own mesh of k-points, that structure's gap is 1.4 eV in r²SCAN+rVV10.", "The relaxed crystal is itself among the listed phases, one built by analogy.", "No moments survive from a start with parallel spins.", "The band gap is indirect, from the zone-boundary point k = (0.5, 0.5, 0) to Γ. The least direct gap lies at Γ. Here k is in the reciprocal axes of the conventional cell."], "on_the_method": {"known_error": "On compounds with a large volume per atom in our tests, it missed measured formation enthalpies by 0.06 eV per atom and volumes by 1.7% on average. Its competing phases and elements may have used any of our builds. Put on one zero, their energies agreed within 0.13 meV per atom in nine of ten, but about one magnetic run in fifty ended in another state."}}, "run_times": {"relaxation_and_ground_state": ["r²SCAN+rVV10 single point, 2 runs (7 atoms): 13 s (75 k-points, spin-polarised) and 19 s (200 k-points) on 4 vCPUs (Intel Xeon).", "r²SCAN+rVV10 relaxation (7 atoms, 75 k-points, 5 steps): 15 s on 4 vCPUs (Intel Xeon 6975P-C).", "r²SCAN+rVV10 single point with band energies, 2 runs (7 atoms, 75 k-points): 8 s (bands at 49 k-points) and 11 s (bands at 14 k-points) on 4 vCPUs.", "Together these used 4.4 vCPU-minutes."]}}